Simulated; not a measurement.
{"formula": "Zr2VAu", "space_group": "P4/mmm", "property": "relaxed structure and formation energy", "method": {"name": "r²SCAN", "program": "our DFT code", "known_error": "On magnetic metals in our tests, it missed measured formation enthalpies by 0.08 eV per atom and volumes by 2% on average. Its competing phases and elements may have used any of our builds. Put on one zero, their energies agreed within 0.13 meV per atom in nine of ten, but about one magnetic run in fifty ended in another state."}, "notes": ["A learned potential took the relaxation's first steps, and DFT finished it. No distortion of lower symmetry was looked for, except any that an order of spins or orbitals brings, so the crystal may be unstable against one.", "The values with spin–orbit coupling rest on a further run, with no atom moved and the spins started along c. All the others leave it out. In our tests on six compounds, our DFT code and VASP differed by 0.01 eV per atom on average in the coupling's effect on the formation energy.", "The hull is built from a list of measured and predicted phases of these elements, in the same method. Most of those were relaxed by a learned potential and then loosely by DFT, which in a few left the potential's cell as it was.", "In our tests the cohesive energies of 22 transition metals missed by 0.4 eV per atom on average, and a compound carries its elements' errors in proportion.", "The states at the Fermi level are averaged over about 0.1 eV.", "The formation energy is relative to ω-Zr (lower in r²SCAN than its usual form), bcc V and fcc Au.", "Our list of phases has no other structure of this formula, so none was compared.", "r²SCAN can give a metal moments that are too large, or that the real one lacks, and can choose the wrong order."], "structure": {"cell": {"a": 3.419, "c": 6.631}, "sites": [["Zr", "2g", 0, 0, 0.2414], ["V", "1c", 0.5, 0.5, 0], ["Au", "1d", 0.5, 0.5, 0.5]], "relaxed_in": "r²SCAN", "before_relaxation": {"source": "a calculated one from the Alexandria database", "space_group": "P4/mmm", "cell": {"a": 3.339, "c": 6.88}, "sites": [["Zr", "2g", 0, 0, 0.2326], ["V", "1c", 0.5, 0.5, 0], ["Au", "1d", 0.5, 0.5, 0.5]]}}, "values": {"formation_energy_eV_per_atom": -0.298, "energy_above_hull_meV_per_atom": 41, "cohesive_energy_eV_per_atom": 5.17, "band_gap_eV": 0.0, "states_at_fermi_level_per_eV_per_atom": 0.77, "unenhanced_sommerfeld_coefficient_mJ_per_K2_per_mol_of_atoms": 1.82, "density_g_per_cm3": 9.22, "volume_Å3_per_atom": 19.38, "magnetic_order": "antiferromagnetic", "kind_of_order_is_decided_in_this_method": true, "net_moment_μB_per_formula_unit": 0.0, "formation_energy_with_spin_orbit_eV_per_atom": -0.319, "band_gap_with_spin_orbit_eV": 0.0, "states_at_fermi_level_with_spin_orbit_per_eV_per_atom": 0.7, "dimensions_of_bonding": 3, "is_polar": false, "nearest_neighbours_Å": {"Zr–V": 2.9, "Zr–Au": 2.96}, "neighbours": {"Zr": "4 V at 2.90 Å, 4 Au at 2.96 Å and 6 Zr (1 at 3.20, 4 at 3.42 and 1 at 3.43 Å)", "V": "8 Zr at 2.90 Å and 2 Au at 3.32 Å", "Au": "8 Zr at 2.96 Å, 2 V at 3.32 Å and 4 Au at 3.42 Å"}, "shortest_distances_of_other_pairs_Å": {"V–V": 3.42}, "lowest_mixture_of_other_formulas": [{"formula": "Zr2Au", "space_group": "I4/mmm", "share_of_atoms": 0.75, "formation_energy_eV_per_atom": -0.452, "structure_is_from": "the Materials Project"}, {"formula": "V", "share_of_atoms": 0.25}], "energy_above_that_mixture_meV_per_atom": 41}, "run_times": {"relaxation_and_ground_state": ["The learned potential PET-OMat, first guess at the structure, which DFT may not use (4 atoms): 13 s on 4 vCPUs (AMD EPYC).", "Our DFT code, r²SCAN single point, 8 runs: from 6 s (4 atoms, 512 k-points, light settings) to 30 s (8 atoms, 256 k-points, spin-polarised, light settings) on 4 vCPUs (Intel Xeon), summing to 2.2 min.", "Our DFT code, r²SCAN single point (8 atoms, 1,350 k-points, spin-polarised): 25 s on 16 vCPUs (Intel Xeon).", "Our DFT code, r²SCAN relaxation, 2 runs (4 atoms, 486 k-points, spin-polarised): 17 s (2 steps) and 29 s (7 steps) on 4 vCPUs (Intel Xeon).", "Our DFT code, r²SCAN relaxation, 3 runs (spin-polarised): from 9 s (8 atoms, 256 k-points, 7 steps) to 14 s (8 atoms, 256 k-points, 5 steps) on 16 vCPUs, summing to 33 s.", "Our DFT code, r²SCAN single point with band energies (8 atoms, 1,350 k-points, bands at 162 k-points, spin-polarised): 38 s on 16 vCPUs (Intel Xeon).", "Our DFT code, r²SCAN single point with density of states (8 atoms, 144 k-points, 1,152-point k-mesh for the density of states, spin-polarised): 17 s on 16 vCPUs (Intel Xeon).", "Our DFT code, r²SCAN+SOC single point with density of states (8 atoms, 144 k-points, 1,152-point k-mesh for the density of states): 35 s on 16 vCPUs (Intel Xeon).", "Together these used 52 vCPU-minutes."]}}